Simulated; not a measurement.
{"formula": "Ca2InAlS5", "space_group": "Cmc2_1", "property": "spin–orbit splittings at the band edges", "method": {"name": "r²SCAN with spin–orbit coupling", "program": "dft", "known_error": "In our tests on 11 semiconductors with no atom heavier than tellurium, r²SCAN's split-off energies were typically 5% under the measured ones (in Carrier and Wei, arXiv:cond-mat/0403409), while its gaps are usually too narrow, and its spin splittings have had only one test against measurement (Sakano et al., arXiv:1205.3005)."}, "notes": ["The bands, and so the gap, were made self-consistent with spin–orbit coupling, with no atom moved.", "Coordinates of k are in the reciprocal axes of the conventional cell.", "The remaining notes are on the crystal's structure and ground state.", "The gap in r²SCAN is typically 20 to 30% too narrow, by our tests."], "structure": {"cell": {"a": 3.785, "b": 17.015, "c": 12.076}, "sites": [["Ca", "4a", 0, 0.106, 0], ["Ca", "4a", 0, 0.1275, 0.3491], ["In", "4a", 0, 0.2147, 0.634], ["Al", "4a", 0, 0.4409, 0.2347], ["S", "4a", 0, 0.045, 0.6301], ["S", "4a", 0, 0.2824, 0.987], ["S", "4a", 0, 0.3127, 0.284], ["S", "4a", 0, 0.3609, 0.6675], ["S", "4a", 0, 0.4981, 0.8955]], "relaxed_in": "r²SCAN", "starting_structure": "a calculated one from the Alexandria database"}, "values": {"r²SCAN_gap_without_the_coupling_eV": 2.51, "r²SCAN_gap_with_the_coupling_eV": 2.5, "valence_top_at": "near k = (0.19, 1, 0)", "conduction_bottom_at": "near k = (0.39, 0, 0)", "valence_spin_splitting_meV": 5, "conduction_spin_splitting_meV": 1}, "ground_state": {"method": "r²SCAN", "program": "dft", "energy_above_hull_meV_per_atom": 37, "magnetic_order": "none"}, "notes_on_the_results": {"notes": ["Without the coupling, neither edge is a threefold level that lies clear of the other bands, so no split-off energy is given.", "Spins at the valence edge: the band's two branches lie 4.5 meV apart. The edge is a valley away from the k-points at which time reversal makes them meet, so it has no linear coefficient.", "Spins at the conduction edge: the band's two branches lie 1.2 meV apart. The edge is a valley away from the k-points at which time reversal makes them meet, so it has no linear coefficient."]}, "run_times": {"this_property": ["r²SCAN+SOC single point with band energies (18 atoms, 24 k-points, with a search for the band edges over many further k-points): 1.7 min on 16 vCPUs (AMD EPYC)."]}}